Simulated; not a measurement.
{"formula": "Gd2CuO4", "space_group": "I4/mmm", "property": "an insulator's onset of absorption, refractive index and limiting solar efficiency", "method": {"name": "an absorption spectrum, starting from the crystal as relaxed in r²SCAN", "program": "dft", "settings": {"gap": "own", "wavelength": 589, "thickness": 500}, "run_in": "r²SCAN", "by_quantity": ["optical gap: r²SCAN with independent particles and r²SCAN's gap, where absorption reaches 1 per μm; by direct transitions alone, 0.91 eV above the indirect gap", "birefringence: r²SCAN with independent particles and r²SCAN's gap, at long wavelengths; in size", "electronic permittivity: r²SCAN with independent particles and r²SCAN's gap; a mean over directions", "refractive index: r²SCAN with independent particles and r²SCAN's gap, at long wavelengths; a mean over directions"], "in_general": "Direct transitions are summed as independent particles, usually on r²SCAN's bands, and all are moved by one shift to the chosen gap. Excitons, local fields, phonons and spin–orbit coupling are left out. Abbe numbers are typically a quarter too high, and absorption near the edge is often only half the measured. The DFT code gives the shifted dielectric function and the gap's transitions, from few k-points, since it interpolates by k·p theory. Our own scripts work out the absorption, indices, Kane energy and a film's limiting efficiency under NREL's ASTM G173 spectrum.", "caveats": ["In a magnet one shift for all transitions is crude, and those within an ion's own shell, which colour many such crystals, are missing. r²SCAN misplaces the f levels of Gd, so the transitions from or to them are unreliable."]}, "notes": ["In a magnet one shift for all transitions is crude, and those within an ion's own shell, which colour many such crystals, are missing. r²SCAN misplaces the f levels of Gd, so the transitions from or to them are unreliable."], "caution": "Some of these results are doubtful; see the notes after them.", "values": {"photon_energy_at_which_absorption_reaches_1_per_μm_in_eV": "1.22 (by direct transitions alone, 0.91 eV above the indirect gap)", "height_of_the_onset_of_absorption_above_the_band_gap_in_eV": 0.91, "Kane_energy_of_the_transition_across_the_least_direct_gap_in_eV": 0.01, "spread_of_the_onset_of_absorption_between_polarisations_in_eV": null, "absorption_coefficient_at_589_nm_in_per_μm": 9.17, "limiting_solar_efficiency_of_a_film_500_nm_thick_in_%": 2.7, "refractive_index_at_589_nm": 1.72, "refractive_index_at_589_nm_if_that_lies_below_the_direct_gap": null, "long-wave_refractive_index_by_independent_particles": 2.72, "electronic_permittivity_by_independent_particles": 7.4, "birefringence_at_589_nm": 0.637, "birefringence_at_589_nm_if_that_lies_below_the_direct_gap": null, "long-wave_birefringence_by_independent_particles": 0.849, "Abbe_number": null}, "structure": {"cell": {"a": 3.878, "c": 11.874}, "sites": [["Gd", "4e", 0, 0, 0.3499], ["Cu", "2a", 0, 0, 0], ["O", "4c", 0, 0.5, 0], ["O", "4d", 0, 0.5, 0.25]], "relaxed_in": "r²SCAN", "starting_structure": "a calculated one from the Materials Project"}, "notes_on_the_results": {"notes": ["Optical spectrum by independent particles, in the DFT code with r²SCAN, without excitons, local fields, phonons or spin–orbit coupling. The least direct gap is the same as in r²SCAN, 0.97 eV. The band gap in r²SCAN is 0.31 eV, and without phonons nothing is absorbed between the two.", "The transition across r²SCAN's least direct gap is forbidden or nearly so: its Kane energy 2|p|²/m is under 0.01 eV. No transition at that point up to 3.0 eV higher has a mean Kane energy of 1 eV.", "Averaged over polarisations, absorption reaches 1 per μm (10⁴ cm⁻¹) at 1.22 eV, which is 0.91 eV above the band gap of 0.31 eV, and 10 per μm at 1.25 eV. At 589 nm (2.10 eV) it is 9.2 per μm.", "Some polarisation reaches 1 per μm at 1.21 eV, and at 4.27 eV all of them do, a spread of 3.07 eV. By axis, it is first reached at 1.21 eV across c and 4.27 eV along c.", "Up to 8 eV, the mean ε₂ has peaks of 13 at 1.4 eV, 3.9 at 5.3 eV and 4.7 at 7.0 eV.", "With the ions held, the mean permittivity is 7.40 in the static limit, for a long-wave index of 2.72 and a birefringence of 0.849. At 589 nm the mean refractive index is 1.72 (1.53 across c and 2.16 along c), with a birefringence of 0.637. That photon's energy lies above the direct gap, so the index there is the real part of a complex one, and can change fast with the wavelength. The mean index rises by 0.3312 from 656 to 486 nm, for an Abbe number of 2.2, which doesn't count, since the crystal absorbs at or near those wavelengths.", "Sunlight (AM1.5G) offers 68.9 mA/cm² above the band gap of 0.31 eV, of which a film 500 nm thick on a mirror, with no reflection at its front, absorbs 39.8. With only the radiative loss of a perfect absorber with that gap, the film's efficiency would be 2.7%.", "The order of its spins splits polarisations that the printed crystal makes alike, so its spread of the onsets doesn't count as a result."]}, "run_times": {"this_calculation": ["r²SCAN single point with independent-particle optics, 2 runs (14 atoms, 600 k-points, spin-polarised): 41 s (1 k-point for the optics, 67 empty bands) and 30 min (88 empty bands) on 16 vCPUs (AMD EPYC)."]}}